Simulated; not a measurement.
{"material": "Ru(0001) on Ta₂C(01−11) (anti-CdI₂ structure)", "family": "metal films on conducting carbides and nitrides", "design": {"metal": "Ru(0001)", "substrate": "Ta2C(01-11)"}, "interface": "Ru(0001) on Ta₂C(01−11) (anti-CdI₂ structure)", "metal_structure": "hcp", "model": "A clean film on a clean face, at 0 K. It is strained to a common cell with at least six of its atoms to a layer, and never to a smaller one or a multiple of that, even where the two lattices match, so it usually meets the face at many different sites. The work of adhesion is the work to part them, or twice the metal's surface energy if that is less. The contact angle follows from it by the Young–Dupré equation.", "method": "r²SCAN+rVV10 with PAW at 450 eV, in the DFT code. The learned potential PET-MAD searched for the face's reconstruction and the film's placing, and DFT relaxed the lowest that it found, with the ceramic's lower half held and the film's outer layers rigid. There is no dipole correction. Each material's crystal and surface energy, and an insulator's band edges, were calculated once beforehand, and aren't among this design's timed runs.", "check_against_measurements": {"summary": "The work of adhesion was compared with published wetting, mostly read at second hand (Samsonov 1980, Xiao 1996, Nicholas 1998, Frage 2002, and others). Nearly all is of liquid drops, whose works were divided by 0.78, the median ratio of the liquids' measured tensions to the calculated surface energies. Only six pairs on these crystals were scored, too few for a verdict. Changes between Ag, Cu, Co and Ni on TiN were 0.89 J/m² off, against 1.68 for predicting none. The one change of substrate was 2.7 J/m² off, against a single doubtful angle for Co on ZrN, so the least change is supported only for a change of metal. On TiN and TiC, Ag, Cu, Co and Sn came out 0.5 to 1.2 J/m² too high. Pairs that reacted in the laboratory or were disputed were left out, though some are allowed here, such as Co on TiC. The angle was not scored, and the height is unchecked. Those six are all on the rock salt structure. Two that were found later, Cu on Mo₂C and Ag on Ti₂SnC, were missed by 0.1 and 0.2 J/m². The second was calculated to wet fully, so its value is just twice silver's surface energy. The other structures are unchecked, as are films of Sb, Bi and compounds.", "properties": {"work of adhesion": {"bar": "missed, with an error in a change of 1.30 J/m² where at most 0.45 was allowed, on 4 independent changes where 8 were needed", "least_change_taken_as_resolved": "1.5 J/m²"}}}, "work_of_adhesion_J_per_m2": 4.96, "work_to_part_J_per_m2": 4.96, "work_to_part_before_sides_relax_J_per_m2": 5.41, "work_to_part_by_PET_MAD_J_per_m2": 4.17, "given_back_as_sides_relax_J_per_m2": {"film": 0.32, "ceramic": 0.13}, "contact_angle_degrees": 58, "metal_surface_energy_J_per_m2": 3.24, "ceramic_surface_energy_mean_of_both_faces_J_per_m2": 3.0, "first_layer_above_highest_ceramic_atom_angstrom": 2.09, "first_layer_to_nearest_ceramic_atom": {"Ru–Ta": {"least_angstrom": 2.49, "mean_angstrom": 2.64, "film_atoms": 11, "film_atoms_near_the_least": 11, "near_means_within_angstrom": 0.35}, "Ru–C": {"least_angstrom": 2.21, "mean_angstrom": 2.78, "film_atoms": 11, "film_atoms_near_the_least": 3, "near_means_within_angstrom": 0.35}}, "in_the_top_angstrom_of_a_cell_of_the_bare_face": "1 C and 2 Ta", "area_angstrom2": 69.7, "film_principal_strains": [0.0236, -0.016], "angle_as_laid_between_film_shortest_in_plane_bond_and_face_shortest_repeat_degrees": 10.8, "k_mesh": [4, 3, 1], "crystals": ["Ta₂C is indexed in P-3m1, with a = 3.103 Å, c = 4.933 Å, as DFT relaxed it. It started from the Crystallography Open Database's entry 8101059, which PET-MAD relaxed first."], "structure_relaxed_by_PET_MAD": {"cell_angstrom": [[-4.654, 5.617, 0.0], [-7.757, -5.617, 0.0], [0.0, 0.0, 26.913]], "elements": ["Ta", "Ta", "Ta", "Ta", "C", "C", "C", "C", "Ta", "Ta", "Ta", "Ta", "Ta", "Ta", "Ta", "Ta", "C", "C", "C", "C", "Ta", "Ta", "Ta", "Ta", "Ta", "Ta", "Ta", "Ta", "C", "C", "C", "C", "Ta", "Ta", "Ta", "Ta", "Ta", "Ta", "Ta", "Ta", "C", "C", "C", "C", "Ta", "Ta", "Ta", "Ta", "Ru", "Ru", "Ru", "Ru", "Ru", "Ru", "Ru", "Ru", "Ru", "Ru", "Ru", "Ru", "Ru", "Ru", "Ru", "Ru", "Ru", "Ru", "Ru", "Ru", "Ru", "Ru", "Ru", "Ru", "Ru", "Ru", "Ru", "Ru", "Ru", "Ru", "Ru", "Ru", "Ru", "Ru", "Ru", "Ru", "Ru", "Ru", "Ru", "Ru", "Ru", "Ru", "Ru", "Ru"], "positions_angstrom": [[-7.757, 1.054, 5.564], [-4.654, 1.054, 5.564], [-1.551, 1.054, 5.564], [-10.86, 1.054, 5.564], [-4.654, -3.072, 5.5], [-6.205, 2.546, 5.5], [-3.103, 2.546, 5.5], [-7.757, -3.072, 5.5], [-3.103, -1.592, 5.847], [-4.654, 4.025, 5.847], [-9.308, -1.592, 5.847], [-6.206, -1.592, 5.847], [-4.654, -3.292, 7.819], [-6.206, 2.325, 7.819], [-3.103, 2.325, 7.819], [-7.757, -3.292, 7.819], [-3.103, -1.761, 7.987], [-4.654, 3.856, 7.987], [-9.308, -1.761, 7.987], [-6.206, -1.761, 7.987], [-4.654, -0.232, 8.174], [-1.551, -0.232, 8.174], [-10.86, -0.232, 8.174], [-7.757, -0.232, 8.174], [-3.107, -1.998, 10.18], [-4.647, 3.62, 10.168], [-9.304, -1.992, 10.185], [-6.212, -1.995, 10.198], [-4.657, -0.473, 10.381], [-1.548, -0.472, 10.364], [-10.86, -0.465, 10.371], [-7.758, -0.465, 10.385], [-9.312, 1.053, 10.515], [-6.207, 1.046, 10.531], [-3.105, 1.041, 10.517], [-7.761, -4.571, 10.535], [-4.659, -0.641, 12.615], [-1.537, -0.687, 12.565], [-10.854, -0.666, 12.579], [-7.788, -0.6, 12.614], [-9.344, 0.889, 12.719], [-6.193, 0.866, 12.754], [-3.09, 0.826, 12.702], [-7.772, -4.784, 12.749], [-7.779, 2.378, 12.824], [-4.689, 2.361, 12.804], [-9.376, -3.269, 12.847], [-6.242, -3.227, 12.865], [-7.944, 1.185, 15.139], [-10.56, 1.701, 15.254], [-12.35, -0.17, 14.805], [-14.0, -2.289, 14.95], [-11.584, 4.262, 15.009], [-13.209, 2.279, 15.194], [-15.094, 0.33, 14.829], [-8.949, 3.732, 14.96], [-14.236, 4.844, 14.979], [-15.928, 2.874, 15.03], [-17.764, 0.772, 14.95], [-7.698, 2.813, 17.137], [-10.377, 3.329, 17.179], [-12.083, 1.21, 17.202], [-13.799, -0.759, 17.069], [-11.347, 5.848, 17.152], [-13.075, 3.847, 17.161], [-14.774, 1.754, 17.132], [-16.458, -0.261, 17.059], [-9.368, 0.708, 17.216], [-11.124, -1.257, 17.119], [-17.436, 2.295, 17.105], [-7.927, 1.251, 19.285], [-10.606, 1.762, 19.285], [-12.299, -0.28, 19.285], [-13.991, -2.323, 19.285], [-11.594, 4.315, 19.285], [-13.286, 2.273, 19.285], [-14.978, 0.23, 19.285], [-8.914, 3.805, 19.285], [-14.273, 4.826, 19.285], [-15.966, 2.783, 19.285], [-17.658, 0.741, 19.285], [-7.692, 2.783, 21.413], [-10.371, 3.294, 21.413], [-12.064, 1.251, 21.413], [-13.756, -0.791, 21.413], [-11.359, 5.847, 21.413], [-13.051, 3.805, 21.413], [-14.744, 1.762, 21.413], [-16.436, -0.28, 21.413], [-9.384, 0.741, 21.413], [-11.076, -1.302, 21.413], [-17.423, 2.273, 21.413]]}, "structure_relaxed_by_DFT": {"cell_angstrom": [[-4.654, 5.617, 0.0], [-7.757, -5.617, 0.0], [0.0, 0.0, 26.913]], "elements": ["Ta", "Ta", "Ta", "Ta", "C", "C", "C", "C", "Ta", "Ta", "Ta", "Ta", "Ta", "Ta", "Ta", "Ta", "C", "C", "C", "C", "Ta", "Ta", "Ta", "Ta", "Ta", "Ta", "Ta", "Ta", "C", "C", "C", "C", "Ta", "Ta", "Ta", "Ta", "Ta", "Ta", "Ta", "Ta", "C", "C", "C", "C", "Ta", "Ta", "Ta", "Ta", "Ru", "Ru", "Ru", "Ru", "Ru", "Ru", "Ru", "Ru", "Ru", "Ru", "Ru", "Ru", "Ru", "Ru", "Ru", "Ru", "Ru", "Ru", "Ru", "Ru", "Ru", "Ru", "Ru", "Ru", "Ru", "Ru", "Ru", "Ru", "Ru", "Ru", "Ru", "Ru", "Ru", "Ru", "Ru", "Ru", "Ru", "Ru", "Ru", "Ru", "Ru", "Ru", "Ru", "Ru"], "positions_angstrom": [[-7.757, 1.054, 5.564], [-4.654, 1.054, 5.564], [-1.551, 1.054, 5.564], [-10.86, 1.054, 5.564], [-4.654, -3.072, 5.5], [-6.205, 2.546, 5.5], [-3.103, 2.546, 5.5], [-7.757, -3.072, 5.5], [-3.103, -1.592, 5.847], [-4.654, 4.025, 5.847], [-9.308, -1.592, 5.847], [-6.206, -1.592, 5.847], [-4.654, -3.292, 7.819], [-6.206, 2.325, 7.819], [-3.103, 2.325, 7.819], [-7.757, -3.292, 7.819], [-3.103, -1.761, 7.987], [-4.654, 3.856, 7.987], [-9.308, -1.761, 7.987], [-6.206, -1.761, 7.987], [-4.654, -0.232, 8.174], [-1.551, -0.232, 8.174], [-10.86, -0.232, 8.174], [-7.757, -0.232, 8.174], [-3.112, -1.981, 10.161], [-4.653, 3.636, 10.155], [-9.314, -1.978, 10.172], [-6.217, -1.98, 10.176], [-4.671, -0.455, 10.351], [-1.564, -0.454, 10.335], [-10.872, -0.444, 10.35], [-7.773, -0.449, 10.356], [-9.323, 1.071, 10.525], [-6.227, 1.068, 10.52], [-3.124, 1.06, 10.495], [-7.775, -4.558, 10.512], [-4.686, -0.632, 12.571], [-1.556, -0.672, 12.519], [-10.878, -0.644, 12.548], [-7.807, -0.594, 12.573], [-9.377, 0.912, 12.852], [-6.21, 0.877, 12.772], [-3.11, 0.83, 12.694], [-7.815, -4.77, 12.757], [-7.799, 2.417, 12.788], [-4.701, 2.385, 12.776], [-9.411, -3.236, 12.798], [-6.295, -3.178, 12.816], [-7.901, 1.133, 15.031], [-10.508, 1.631, 15.131], [-12.345, -0.254, 14.738], [-13.976, -2.32, 14.907], [-11.546, 4.223, 14.944], [-13.15, 2.215, 15.106], [-15.056, 0.289, 14.787], [-8.906, 3.724, 14.904], [-14.165, 4.761, 14.883], [-15.897, 2.829, 14.982], [-17.712, 0.736, 14.919], [-7.646, 2.758, 17.084], [-10.314, 3.257, 17.101], [-12.024, 1.176, 17.134], [-13.74, -0.811, 17.037], [-11.301, 5.796, 17.084], [-13.018, 3.777, 17.089], [-14.718, 1.714, 17.079], [-16.402, -0.319, 17.027], [-9.317, 0.667, 17.146], [-11.059, -1.31, 17.077], [-17.39, 2.253, 17.065], [-7.88, 1.208, 19.184], [-10.56, 1.719, 19.184], [-12.252, -0.324, 19.184], [-13.944, -2.366, 19.184], [-11.547, 4.272, 19.184], [-13.239, 2.23, 19.184], [-14.932, 0.187, 19.184], [-8.867, 3.762, 19.184], [-14.227, 4.783, 19.184], [-15.919, 2.74, 19.184], [-17.612, 0.698, 19.184], [-7.645, 2.74, 21.312], [-10.325, 3.251, 21.312], [-12.017, 1.208, 21.312], [-13.71, -0.834, 21.312], [-11.312, 5.804, 21.312], [-13.004, 3.762, 21.312], [-14.697, 1.719, 21.312], [-16.389, -0.324, 21.312], [-9.337, 0.698, 21.312], [-11.03, -1.345, 21.312], [-17.376, 2.23, 21.312]]}, "run_times": ["search of a film's placings with PET-MAD (92 atoms): 64 s on 16 vCPUs (AMD EPYC).", "r²SCAN+rVV10 relaxation of a slab, 5 runs (44 to 92 atoms): 53 to 353 s each on 16 vCPUs (AMD EPYC, Intel Xeon)."]}